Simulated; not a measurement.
{"formula": "SO2", "space_group": "Aea2", "property": "spin–orbit splittings at the band edges", "method": {"name": "r²SCAN with spin–orbit coupling", "program": "dft", "known_error": "In our tests on 11 semiconductors with no atom heavier than tellurium, r²SCAN's split-off energies were typically 5% under the measured ones (in Carrier and Wei, arXiv:cond-mat/0403409), while its gaps are usually too narrow, and its spin splittings have had only one test against measurement (Sakano et al., arXiv:1205.3005)."}, "notes": ["The bands, and so the gap, were made self-consistent with spin–orbit coupling, with no atom moved.", "Coordinates of k are in the reciprocal axes of the conventional cell.", "The remaining notes are on the crystal's structure and ground state.", "In a crystal of molecules, the gap in r²SCAN+rVV10 was typically 35 to 45% narrower than by G₀W₀ in our tests."], "values": {"r²SCAN_gap_without_the_coupling_eV": 2.82, "r²SCAN_gap_with_the_coupling_eV": 2.82, "valence_top_at": "zone-boundary point k = (0, 0, 1)", "conduction_bottom_at": "Γ", "valence_spin_splitting_meV": 0, "valence_spin_splitting_coefficient_α_eV_Å": "under 0.05", "conduction_spin_splitting_meV": 0, "conduction_spin_splitting_coefficient_α_eV_Å": "under 0.05"}, "structure": {"cell": {"a": 5.861, "b": 5.793, "c": 5.995}, "sites": [["S", "4a", 0, 0, 0], ["O", "8b", 0.1438, 0.1538, 0.127]], "relaxed_in": "r²SCAN+rVV10", "starting_structure": "a measured one from the Crystallography Open Database"}, "ground_state": {"method": "r²SCAN+rVV10", "program": "dft", "energy_above_hull_meV_per_atom": 0, "magnetic_order": "none"}, "notes_on_the_results": {"notes": ["Without the coupling, neither edge is a threefold level that lies clear of the other bands, so no split-off energy is given.", "Spins at the valence edge: the band's two branches lie within 1 meV of each other. Near the zone-boundary point k = (0, 0, 1) they have no splitting that is linear in k, or one with a coefficient under 0.05 eV Å.", "Spins at the conduction edge: the band's two branches lie within 1 meV of each other. Near Γ they have no splitting that is linear in k, or one with a coefficient under 0.05 eV Å.", "The remaining notes are on the crystal's structure and ground state.", "Its volume ends 8% smaller than in the measured structure from which it began. The calculation leaves out thermal and zero-point expansion."]}, "run_times": {"this_property": ["r²SCAN single point, 2 runs (6 atoms): 5 s (392 k-points) and 8 s (96 k-points) on 4 vCPUs.", "r²SCAN single point with band energies, 2 runs (6 atoms, 96 k-points): 4 s (bands at 15 k-points) and 5 s (bands at 110 k-points) on 4 vCPUs (AMD EPYC).", "r²SCAN+SOC single point with band energies (6 atoms, 96 k-points, with a search for the band edges over many further k-points): 10 s on 16 vCPUs (AMD EPYC).", "Together these used 4.1 vCPU-minutes."]}}